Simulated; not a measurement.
{"formula": "Sc2Ni3Zn", "space_group": "P6_3/mmc", "property": "plasma frequency and Fermi velocity", "method": {"name": "r²SCAN", "program": "The DFT code and BoltzTraP2 26.3.1", "known_error": "In our tests on 28 metals, its plasma frequencies missed the measured ones by 13% in the median and were mostly too high, most of all in the magnets Fe and FeSn, at 1.7 and 2.6 times the measured."}, "notes": ["BoltzTraP2 interpolated the bands from 105 irreducible k-points. The sums over the Fermi surface are at 300 K, without spin–orbit coupling. The plasma frequency is Drude's, unscreened. All electrons are taken to have one mean free path λ, which isn't calculated. Correlations that make electrons heavier are left out."], "values": {"plasma_frequency_eV": 3.86, "rms_fermi_velocity_1e5_m_per_s": 3.7, "resistivity_times_mean_free_path_1e-16_ohm_m2": 13.3, "lowest_plasma_frequency_eV": 3.12, "highest_plasma_frequency_eV": 5.01, "resistivity_times_mean_free_path_along_best_axis_1e-16_ohm_m2": 9.31, "resistivity_times_mean_free_path_along_worst_axis_1e-16_ohm_m2": 17.0}, "structure": {"cell": {"a": 4.997, "c": 7.797}, "sites": [["Sc", "4f", "1/3", "2/3", 0.0608], ["Ni", "6h", 0.8296, 0.6592, 0.25], ["Zn", "2a", 0, 0, 0]], "relaxed_in": "r²SCAN", "starting_structure": "a calculated one from the Alexandria database"}, "ground_state": {"method": "r²SCAN", "program": "dft", "energy_above_hull_meV_per_atom": 1, "magnetic_order": "none"}, "notes_on_the_results": {"notes": ["The plasma frequency is 3.12 eV in the ab plane and 5.01 along c, with a root mean square of 3.86. On their own k-mesh, these sums have 0.58 states per eV and atom at the Fermi level.", "The resistivity times λ is 17.0 × 10⁻¹⁶ Ω m² in the ab plane and 9.31 along c, with a harmonic mean of 13.3."]}, "run_times": {"this_property": ["r²SCAN single point with band energies (12 atoms, 320 k-points, bands at 56 k-points): 18 s on 4 vCPUs (AMD EPYC).", "r²SCAN single point with band energies, 2 runs (12 atoms, 320 k-points): 9 s (bands at 105 k-points) and 20 s (bands at 320 k-points) on 16 vCPUs (AMD EPYC).", "BoltzTraP2, band interpolation and Boltzmann transport, 2 runs (12 atoms, 12 bands): 4 s (56 irreducible k-points) and 5 s (105 irreducible k-points) on 4 vCPUs (AMD EPYC).", "Together these used 9.5 vCPU-minutes."]}}